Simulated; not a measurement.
{"formula": "Si2TeSe3", "space_group": "Cm", "property": "a calculation that gave no result", "of": {"calculation": "a switching path"}, "method": {"name": "a switching path, for the crystal as relaxed in r²SCAN+rVV10", "program": "The DFT code for the ground state"}, "notes": ["The remaining notes are on the crystal's structure and ground state.", "The gap in r²SCAN+rVV10 is typically 20 to 30% too narrow, by our tests."], "structure": {"cell": {"a": 11.356, "b": 5.985, "c": 6.254, "beta": 122.02}, "sites": [["Si", "4b", 0, 0.2455, 0], ["Te", "2a", 0.3642, 0, 0.6309], ["Se", "2a", 0.1269, 0, 0.9208], ["Se", "2a", 0.6197, 0, 0.3191], ["Se", "2a", 0.88, 0, 0.0957]], "relaxed_in": "r²SCAN+rVV10", "starting_structure": "a calculated one from the Open Quantum Materials Database"}, "ground_state": {"method": "r²SCAN+rVV10", "program": "dft", "energy_above_hull_meV_per_atom": 31, "magnetic_order": "none"}, "notes_on_the_results": {"notes": ["The polarisation would be the change from a reference, a non-polar structure halfway to the reversed crystal, and each one that DFT was given couldn't be relaxed, or changed too far as it relaxed. The search found only far references, which take a large shear, or a shift of over 1.2 Å for some atom or 0.56 Å as a root mean square. A real crystal may well not switch by so long a route."]}, "run_times": {"this_calculation": ["r²SCAN+rVV10 relaxation (6 atoms, 48 k-points, 14 steps): 18 s on 4 vCPUs (AMD EPYC).", "r²SCAN+rVV10 relaxation (6 atoms, 294 k-points, 7 steps): 17 s on 16 vCPUs (AMD EPYC).", "r²SCAN+rVV10 single point (6 atoms, 648 k-points): 11 s on 16 vCPUs (AMD EPYC).", "Together these used 8.7 vCPU-minutes."]}}